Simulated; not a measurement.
{"series": "Selective deposition: each precursor on Cu(100), with half a layer of Cl in fourfold hollows (c(2×2))", "what_changes": "the precursor", "about": "These values are gathered from the members' own records, and the series may have further members that aren't given here. A pair of members is compared in the methods that have both. The methods disagree on it if two put it in opposite orders, each by more than any stated margin, and it's otherwise too close to tell if one is within that margin. Signs are counted likewise. A percentage is null where the mean size is within the margin. Agreement between methods doesn't show that they're right.", "quantities": [{"quantity": "the whole molecule's adsorption energy, in eV", "methods_and_checks": ["Plane-wave PAW DFT on slabs in the DFT code. Learned potentials proposed the structures, r²SCAN+rVV10 converged them, and any other method is a single point on those. Energies have no zero-point terms. The fastest of the searched reactions is taken for each member, by transition-state theory at 250 °C and 10 Pa, so its sort can change along the series. No rate can exceed the gas's collisions with a site. A star marks what is bound to the surface, and an amorphous face is one small patch, whose sites may not be typical. A product can fall back until its by-product leaves, or until a further step uses it up, which is assumed to take a second. An H atom that splits off an arriving molecule on a metal is assumed not to return. This method's transition states missed our check against measurements: r²SCAN+rVV10 put 18 of 19, mostly of small molecules on silicon and metals, lower against the gas than experiments do, and was off by 0.38 eV on average (76% of their mean size, or 3.7 decades in a rate at 250 °C), and rev-vdW-DF2 by 0.30 eV (59%). A second check judged r²SCAN+rVV10's mean errors by pass marks that we fixed beforehand. Its measurements are mostly of small molecules, and its desorptions mostly of weakly bound ones, near 200 K. The 55 free-energy barriers to desorption from metals were 22% off, mostly too high, which passes, but is no better than guessing one value for all (rev-vdW-DF2 was 30% off, mostly too low, and misses). Without Au and Ag r²SCAN+rVV10's error is 32%, which would miss. The 31 on bare oxides and graphite were 18% off, which passes (rev-vdW-DF2 was 29% off, and misses). The 20 prefactors of desorption were 1.5 decades off, mostly too high, which only just passes, but is no better than guessing one value for all. The 16 free-energy barriers to a first reaction on metals were 26% off, mostly too low, which misses (rev-vdW-DF2 was 26% off, mostly too low, and misses). The 14 free-energy barriers to a layer's decomposition on metals were 51% off, mostly too high, which misses, and is no better than guessing one value for all (rev-vdW-DF2 was 50% off, and misses). The worst was four times too high, in a perfect layer that left its fragments no free site, and 3 more layers gave no value. The 10 chances that a precursor reacts at a collision were 4.2 decades off, too high in 8, which misses, and is no better than guessing one value for all (rev-vdW-DF2 was 4.0 decades off, too high in 8, and misses). About half of those references are our estimates from the dose that saturates a face, whereas the calculation is for its best site. The 12 chances that H₂ or CH₄ reacts at a collision with a metal were 1.6 decades off, too high in 12, which passes (rev-vdW-DF2 was 1.0 decades off, too high in 10, and passes). The 43 full layers' densities were 27% off, which misses. On metals the outcome was right for 42 of 43 molecules that react on heating, and 18 of 27 that leave whole, which misses. Another 5 of its slowest cases hadn't ended. No rate was checked for a precursor of Mo, Ru or Hf, on a native oxide, or for any precursor on a layer. These are calculated steps on ideal slabs, and no forecast of whether or where a film grows, even where the methods agree. A rule that we built on such steps called 22 of 50 published cases of selective deposition rightly (44%), where always saying “no selectivity” gets 25."], "members": [{"member": "HfCl₄ [hafnium tetrachloride]", "r²SCAN+rVV10": -0.45, "rev-vdW-DF2": -0.37, "optB88-vdW": -0.53}, {"member": "Mo(CO)₆ [hexacarbonylmolybdenum]", "r²SCAN+rVV10": -0.41, "rev-vdW-DF2": -0.32, "optB88-vdW": -0.49}, {"member": "MoO₂Cl₂ [dichlorodioxomolybdenum]", "r²SCAN+rVV10": -0.43, "rev-vdW-DF2": -0.34, "optB88-vdW": -0.49}, {"member": "Ru(EtCp)₂ [bis(ethylcyclopentadienyl)ruthenium]", "note": "The bound molecule comes within 2.6 Å of its periodic image, so its energy includes that contact.", "r²SCAN+rVV10": -0.87, "rev-vdW-DF2": -0.81, "optB88-vdW": -1.11}, {"member": "Ru(tmm)(CO)₃ [tricarbonyl(trimethylenemethane)ruthenium]", "r²SCAN+rVV10": -0.47, "rev-vdW-DF2": -0.38, "optB88-vdW": -0.56}, {"member": "RuO₄ [ruthenium tetroxide]", "r²SCAN+rVV10": -0.36, "rev-vdW-DF2": -0.26, "optB88-vdW": -0.37}]}, {"quantity": "the energy of the fastest reaction's top, from the reactants, in eV", "methods_and_checks": ["Plane-wave PAW DFT on slabs in the DFT code. Learned potentials proposed the structures, r²SCAN+rVV10 converged them, and any other method is a single point on those. Energies have no zero-point terms. The fastest of the searched reactions is taken for each member, by transition-state theory at 250 °C and 10 Pa, so its sort can change along the series. No rate can exceed the gas's collisions with a site. A star marks what is bound to the surface, and an amorphous face is one small patch, whose sites may not be typical. A product can fall back until its by-product leaves, or until a further step uses it up, which is assumed to take a second. An H atom that splits off an arriving molecule on a metal is assumed not to return. This method's transition states missed our check against measurements: r²SCAN+rVV10 put 18 of 19, mostly of small molecules on silicon and metals, lower against the gas than experiments do, and was off by 0.38 eV on average (76% of their mean size, or 3.7 decades in a rate at 250 °C), and rev-vdW-DF2 by 0.30 eV (59%). A second check judged r²SCAN+rVV10's mean errors by pass marks that we fixed beforehand. Its measurements are mostly of small molecules, and its desorptions mostly of weakly bound ones, near 200 K. The 55 free-energy barriers to desorption from metals were 22% off, mostly too high, which passes, but is no better than guessing one value for all (rev-vdW-DF2 was 30% off, mostly too low, and misses). Without Au and Ag r²SCAN+rVV10's error is 32%, which would miss. The 31 on bare oxides and graphite were 18% off, which passes (rev-vdW-DF2 was 29% off, and misses). The 20 prefactors of desorption were 1.5 decades off, mostly too high, which only just passes, but is no better than guessing one value for all. The 16 free-energy barriers to a first reaction on metals were 26% off, mostly too low, which misses (rev-vdW-DF2 was 26% off, mostly too low, and misses). The 14 free-energy barriers to a layer's decomposition on metals were 51% off, mostly too high, which misses, and is no better than guessing one value for all (rev-vdW-DF2 was 50% off, and misses). The worst was four times too high, in a perfect layer that left its fragments no free site, and 3 more layers gave no value. The 10 chances that a precursor reacts at a collision were 4.2 decades off, too high in 8, which misses, and is no better than guessing one value for all (rev-vdW-DF2 was 4.0 decades off, too high in 8, and misses). About half of those references are our estimates from the dose that saturates a face, whereas the calculation is for its best site. The 12 chances that H₂ or CH₄ reacts at a collision with a metal were 1.6 decades off, too high in 12, which passes (rev-vdW-DF2 was 1.0 decades off, too high in 10, and passes). The 43 full layers' densities were 27% off, which misses. On metals the outcome was right for 42 of 43 molecules that react on heating, and 18 of 27 that leave whole, which misses. Another 5 of its slowest cases hadn't ended. No rate was checked for a precursor of Mo, Ru or Hf, on a native oxide, or for any precursor on a layer. These are calculated steps on ideal slabs, and no forecast of whether or where a film grows, even where the methods agree. A rule that we built on such steps called 22 of 50 published cases of selective deposition rightly (44%), where always saying “no selectivity” gets 25."], "members": [{"member": "HfCl₄ [hafnium tetrachloride]", "note": "HfCl₄ → HfCl₄, which only trades Cl with the face, and is left with no bond to it. Its product is a neutral HfCl₄ with no bond to the face, which could desorb. That wasn't calculated, so its rate isn't that of anything's staying, and leaves out any escape before that product falls back.", "r²SCAN+rVV10": 0.61, "rev-vdW-DF2": 0.73, "optB88-vdW": 0.59}, {"member": "Mo(CO)₆ [hexacarbonylmolybdenum]", "note": "Mo(CO)₆ → Mo(CO)₅* + CO*, and then CO leaves to the gas. Its by-product was taken away and the rest relaxed. A short scan of any bond that held it met nothing harder than the reaction itself, but no saddle was searched for, so the rate is an upper limit.", "r²SCAN+rVV10": 1.05, "rev-vdW-DF2": 1.15, "optB88-vdW": 0.9}, {"member": "MoO₂Cl₂ [dichlorodioxomolybdenum]", "note": "MoO₂Cl₂ → MoO₂Cl₂, which only trades Cl with the face, and is left with no bond to it. One of its bonds parts where no saddle was located, so its saddle is that of another stage. Its saddle is very loose, or another motion's. Its product is a neutral MoO₂Cl₂ with no bond to the face, which could desorb. That wasn't calculated, so its rate isn't that of anything's staying, and leaves out any escape before that product falls back.", "r²SCAN+rVV10": 0.19, "rev-vdW-DF2": 0.34, "optB88-vdW": 0.17}, {"member": "Ru(EtCp)₂ [bis(ethylcyclopentadienyl)ruthenium]", "note": "Ru(EtCp)₂ → C₁₄H₁₇Ru* + H*, by C–H scission, on the face's metal atoms. The bound molecule comes within 2.6 Å of its periodic image, so its energy includes that contact.", "r²SCAN+rVV10": 1.7, "rev-vdW-DF2": 1.7, "optB88-vdW": 1.46}, {"member": "Ru(tmm)(CO)₃ [tricarbonyl(trimethylenemethane)ruthenium]", "note": "Ru(tmm)(CO)₃ → Ru(tmm)(CO)₂* + CO*, and then CO leaves to the gas. A stretch of its way has no located saddle, and a higher one may lie there. Its by-product was taken away and the rest relaxed. A short scan of any bond that held it met nothing harder than the reaction itself, but no saddle was searched for, so the rate is an upper limit.", "r²SCAN+rVV10": 1.71, "rev-vdW-DF2": 1.62, "optB88-vdW": 1.23}, {"member": "RuO₄ [ruthenium tetroxide]", "note": "RuO₄ → RuO₃(Cl)* + O*, with what it took from the face in brackets, in which further bonds part too. One of its bonds parts where no saddle was located, so its saddle is that of another stage. Its saddle is very loose, or another motion's. Bonds other than its own changed too, and the energies include that. Another reaction is quicker, but mostly turns back (RuO₄ → RuO₃* + O*).", "r²SCAN+rVV10": 0.43, "rev-vdW-DF2": 1.05, "optB88-vdW": 0.91}]}, {"quantity": "the fastest reaction's barrier from the bound molecule, in eV"}, {"quantity": "the fastest reaction's effective free-energy barrier G at 250 °C and 10 Pa, in eV, such that its rate for a site is (kT/h) exp(−G/kT)", "methods_and_checks": ["Plane-wave PAW DFT on slabs in the DFT code. Learned potentials proposed the structures, r²SCAN+rVV10 converged them, and any other method is a single point on those. Energies have no zero-point terms. The fastest of the searched reactions is taken for each member, by transition-state theory at 250 °C and 10 Pa, so its sort can change along the series. No rate can exceed the gas's collisions with a site. A star marks what is bound to the surface, and an amorphous face is one small patch, whose sites may not be typical. A product can fall back until its by-product leaves, or until a further step uses it up, which is assumed to take a second. An H atom that splits off an arriving molecule on a metal is assumed not to return. This method's transition states missed our check against measurements: r²SCAN+rVV10 put 18 of 19, mostly of small molecules on silicon and metals, lower against the gas than experiments do, and was off by 0.38 eV on average (76% of their mean size, or 3.7 decades in a rate at 250 °C), and rev-vdW-DF2 by 0.30 eV (59%). A second check judged r²SCAN+rVV10's mean errors by pass marks that we fixed beforehand. Its measurements are mostly of small molecules, and its desorptions mostly of weakly bound ones, near 200 K. The 55 free-energy barriers to desorption from metals were 22% off, mostly too high, which passes, but is no better than guessing one value for all (rev-vdW-DF2 was 30% off, mostly too low, and misses). Without Au and Ag r²SCAN+rVV10's error is 32%, which would miss. The 31 on bare oxides and graphite were 18% off, which passes (rev-vdW-DF2 was 29% off, and misses). The 20 prefactors of desorption were 1.5 decades off, mostly too high, which only just passes, but is no better than guessing one value for all. The 16 free-energy barriers to a first reaction on metals were 26% off, mostly too low, which misses (rev-vdW-DF2 was 26% off, mostly too low, and misses). The 14 free-energy barriers to a layer's decomposition on metals were 51% off, mostly too high, which misses, and is no better than guessing one value for all (rev-vdW-DF2 was 50% off, and misses). The worst was four times too high, in a perfect layer that left its fragments no free site, and 3 more layers gave no value. The 10 chances that a precursor reacts at a collision were 4.2 decades off, too high in 8, which misses, and is no better than guessing one value for all (rev-vdW-DF2 was 4.0 decades off, too high in 8, and misses). About half of those references are our estimates from the dose that saturates a face, whereas the calculation is for its best site. The 12 chances that H₂ or CH₄ reacts at a collision with a metal were 1.6 decades off, too high in 12, which passes (rev-vdW-DF2 was 1.0 decades off, too high in 10, and passes). The 43 full layers' densities were 27% off, which misses. On metals the outcome was right for 42 of 43 molecules that react on heating, and 18 of 27 that leave whole, which misses. Another 5 of its slowest cases hadn't ended. No rate was checked for a precursor of Mo, Ru or Hf, on a native oxide, or for any precursor on a layer. These are calculated steps on ideal slabs, and no forecast of whether or where a film grows, even where the methods agree. A rule that we built on such steps called 22 of 50 published cases of selective deposition rightly (44%), where always saying “no selectivity” gets 25."], "members": [{"member": "HfCl₄ [hafnium tetrachloride]", "note": "HfCl₄ → HfCl₄, which only trades Cl with the face, and is left with no bond to it. Its product is a neutral HfCl₄ with no bond to the face, which could desorb. That wasn't calculated, so its rate isn't that of anything's staying, and leaves out any escape before that product falls back. No value is given, since a reaction is crossed far faster than any lasts, so that the rate would rest on what happens next."}, {"member": "Mo(CO)₆ [hexacarbonylmolybdenum]", "note": "Mo(CO)₆ → Mo(CO)₅* + CO*, and then CO leaves to the gas. Its by-product was taken away and the rest relaxed. A short scan of any bond that held it met nothing harder than the reaction itself, but no saddle was searched for, so the rate is an upper limit. In r²SCAN+rVV10 that rate is 10^-10.1 s⁻¹.", "r²SCAN+rVV10": 2.4, "rev-vdW-DF2": 2.5, "optB88-vdW": 2.25}, {"member": "MoO₂Cl₂ [dichlorodioxomolybdenum]", "note": "MoO₂Cl₂ → MoO₂Cl₂, which only trades Cl with the face, and is left with no bond to it. One of its bonds parts where no saddle was located, so its saddle is that of another stage. Its saddle is very loose, or another motion's. Its product is a neutral MoO₂Cl₂ with no bond to the face, which could desorb. That wasn't calculated, so its rate isn't that of anything's staying, and leaves out any escape before that product falls back. No value is given, since a reaction is crossed far faster than any lasts, so that the rate would rest on what happens next."}, {"member": "Ru(EtCp)₂ [bis(ethylcyclopentadienyl)ruthenium]", "note": "Ru(EtCp)₂ → C₁₄H₁₇Ru* + H*, by C–H scission, on the face's metal atoms. In r²SCAN+rVV10 that rate is 10^-17.3 s⁻¹. By r²SCAN+rVV10 at 250 °C its H could return within a second, so its rate holds only if that H is carried off. The bound molecule comes within 2.6 Å of its periodic image, so its energy includes that contact.", "r²SCAN+rVV10": 3.15, "rev-vdW-DF2": 3.14, "optB88-vdW": 2.9}, {"member": "Ru(tmm)(CO)₃ [tricarbonyl(trimethylenemethane)ruthenium]", "note": "Ru(tmm)(CO)₃ → Ru(tmm)(CO)₂* + CO*, and then CO leaves to the gas. A stretch of its way has no located saddle, and a higher one may lie there. Its by-product was taken away and the rest relaxed. A short scan of any bond that held it met nothing harder than the reaction itself, but no saddle was searched for, so the rate is an upper limit. In r²SCAN+rVV10 that rate is 10^-17.0 s⁻¹.", "r²SCAN+rVV10": 3.11, "rev-vdW-DF2": 3.03, "optB88-vdW": 2.64}, {"member": "RuO₄ [ruthenium tetroxide]", "note": "RuO₄ → RuO₃(Cl)* + O*, with what it took from the face in brackets, in which further bonds part too. One of its bonds parts where no saddle was located, so its saddle is that of another stage. Its saddle is very loose, or another motion's. Bonds other than its own changed too, and the energies include that. Another reaction is quicker, but mostly turns back (RuO₄ → RuO₃* + O*). In r²SCAN+rVV10 that rate is 10^-5.2 s⁻¹.", "r²SCAN+rVV10": 1.89, "rev-vdW-DF2": 2.68, "optB88-vdW": 2.5}]}]}